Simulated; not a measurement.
{"formula": "Li4Mn3FeO8", "space_group": "R-3m", "property": "refractive index and optical absorption", "method": {"name": "r²SCAN+U by independent particles, moved to HSE06's gap, without excitons, local fields, phonons or spin–orbit coupling", "program": "dft", "known_error": "We have no test on magnets, and in our tests on 54 other crystals with direct gaps over 1.2 eV, it missed the refractive index measured below the gap by 3% on average."}, "notes": ["HSE06 can hold up moments and open a false gap in a compound that is really a metal, as many with one d electron or a mixed valence are.", "The onsets share the error of HSE06's gap. In our tests on 44 magnetic insulators of 3d metals, HSE06 missed the measured gap, mostly an edge of absorption, by 0.7 eV on average, and was usually too wide.", "Coordinates of k are in the reciprocal axes of the conventional cell.", "The remaining notes are on the crystal's structure and ground state.", "In our tests on oxides, the gap in r²SCAN with a U missed measured ones by 0.5 eV on average, and was about as often too wide as too narrow.", "r²SCAN+U can choose the wrong magnetic order, or give one to a crystal that really has none."], "caution": "Some of these results are doubtful; see the notes after them.", "values": {"refractive_index_at_long_wavelengths": 2.34, "electronic_permittivity": 5.47, "refractive_index_at_589_nm": 3.56, "refractive_index_at_589_nm_by_polarisation": {"across c": 3.65, "along c": 3.37}, "birefringence_at_long_wavelengths": 0.272, "birefringence_at_589_nm": 0.282, "abbe_number": null, "onset_of_direct_absorption_at_1_per_μm_eV": 2.08, "onset_above_band_gap_eV": 0.09, "onset_of_direct_absorption_at_10_per_μm_eV": 2.14, "direct_absorption_at_589_nm_per_μm": 4.7, "efficiency_of_an_ideal_solar_cell_0.5_μm_thick_by_direct_absorption_percent": 18.2}, "structure": {"cell": {"a": 5.903, "c": 14.471}, "sites": [["Li", "3a", 0, 0, 0], ["Li", "9e", 0.5, 0, 0], ["Mn", "9d", 0.5, 0, 0.5], ["Fe", "3b", 0, 0, 0.5], ["O", "6c", 0, 0, 0.2561], ["O", "18h", 0.1609, 0.8391, 0.0953]], "relaxed_in": "r²SCAN+U (U = 1.7 eV on Mn and 2.5 eV on Fe)", "starting_structure": "a calculated one from the Materials Project"}, "ground_state": {"method": "r²SCAN+U", "program": "dft", "energy_above_hull_meV_per_atom": 69, "magnetic_order": "ferrimagnetic"}, "notes_on_the_results": {"notes": ["Every transition is moved up by 1.26 eV, which makes the least direct gap 2.08 eV, as in HSE06. The band gap in HSE06 is 1.99 eV, and without phonons nothing is absorbed between the two. The calculated cell is nearly 4 copies of a smaller one, whose bands it folds together, so the least direct gap here may be an indirect gap of that smaller cell.", "The transition across r²SCAN+U's least direct gap, at a point near k = (0, 0.54, 0.14) in this cell's folded zone, is forbidden or nearly so: its Kane energy 2|p|²/m is under 0.01 eV. No transition at that point up to 3.0 eV higher has a mean Kane energy of 1 eV. But absorption is strong just above that gap, so the transition across the least direct gap doesn't describe the edge.", "Up to 9 eV, the mean ε₂, smoothed by 0.1 eV, has 5 peaks, of which the lowest in energy and the most prominent are 7.3 at 2.5 eV, 3.3 at 4.4 eV, 3.9 at 5.9 eV and 5.4 at 7.9 eV.", "Light of 589 nm lies above the direct gap, so the index there is the real part of a complex one, which we haven't tested and which can change fast with the wavelength. The mean index doesn't rise from 656 nm to 486, where it is 2.81 and 2.63, so it has no Abbe number.", "Sunlight (AM1.5G) offers 14.9 mA/cm² above the band gap of 1.99 eV, of which a film 500 nm thick on a mirror, with no reflection at its front, absorbs 11.8 by direct transitions. With only the radiative loss of a perfect absorber with that gap, a film's efficiency would be 18.2%. That is as uncertain as the absorption near the edge.", "The shift exceeds the gap that it corrects, so the strength of the absorption near the edge is uncertain. Where that absorption is strong, the index is uncertain too, even at long wavelengths. In a magnet one shift for all transitions is crude, and those within an ion's own shell, which colour many such crystals, are missing."]}, "run_times": {"this_property": ["HSE06 single point with band energies (16 atoms, 4×4×4 k-mesh, bands at 2 k-points, spin-polarised): 22 s on 16 vCPUs (AMD EPYC).", "r²SCAN+U single point with independent-particle optics (16 atoms, 400 k-points, 122 bands, k·p interpolation between the k-points, spin-polarised): 68 s on 16 vCPUs (Intel Xeon).", "r²SCAN+U single point with independent-particle optics (16 atoms, 400 k-points, 1 k-point for the optics, 40 empty bands, spin-polarised): 13 s on 16 vCPUs (AMD EPYC).", "Together these used 27 vCPU-minutes."]}}